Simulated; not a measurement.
{"formula": "Na3SmDy2S6", "space_group": "C2/m", "property": "band gap", "method": {"name": "HSE06, without phonons or spin–orbit coupling", "program": "our DFT code", "known_error": "In our tests on six semiconductors with 4f electrons in the core, HSE06's gap was narrower than the measured one, mostly an edge of absorption, by 0.35 eV on average and by up to 0.6."}, "notes": ["HSE06's band edges were sought on its k-mesh, at points where the ground state's bands lie at or near their edges, and where its own levels pointed to a narrower gap. So a place that symmetry doesn't fix is usually taken from those bands, and is only rough.", "Real 4f levels can lie within the gap, and absorb light below it.", "Coordinates of k are in the reciprocal axes of the conventional cell.", "The remaining notes are on the crystal's structure and ground state.", "Sm and Dy are calculated as trivalent, with their 4f electrons held in the core, so those moments and levels are left out. Their PAW files are pslibrary's, regenerated with an added f projector that was set by agreement with VASP.", "Sm's empty 4f level may really lie below the conduction band, and narrow the gap."], "values": {"band_gap_eV": 3.16, "gap_type": "indirect", "valence_top_at": "Γ", "conduction_bottom_at": "zone-boundary point k = (0.5, 0.5, −0.5)", "least_direct_gap_eV": 3.52, "least_direct_gap_at": "near k = (0, 0.85, 0)"}, "structure": {"cell": {"a": 6.929, "b": 12.003, "c": 7.015, "beta": 109.23}, "sites": [["Na", "2a", 0, 0, 0], ["Na", "4g", 0, 0.3336, 0], ["Sm", "2d", 0, 0.5, 0.5], ["Dy", "4h", 0, 0.1668, 0.5], ["S", "4i", 0.2378, 0, 0.73], ["S", "8j", 0.2459, 0.3306, 0.7295]], "relaxed_in": "r²SCAN", "starting_structure": "a calculated one from the Alexandria database"}, "ground_state": {"method": "r²SCAN", "program": "our DFT code", "energy_above_hull_meV_per_atom": 1, "band_gap_eV": 2.63, "magnetic_order_without_4f_moments": "none"}, "run_times": {"this_property": ["Our DFT code, HSE06 single point with band energies (12 atoms, 36 k-points, bands at 4 k-points): 92 s on 16 vCPUs (Intel Xeon)."]}}